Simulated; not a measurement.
{"series": "dissociative adsorption, as the site changes (reaction: SnH₄(g) → SnH₃* + H*; crystal: Si; face: (001)-2×1; cover of the other sites: none)", "what_changes": "the site", "about": "These values are gathered from the members' own records, and the series may have further members that aren't given here. A pair of members is compared in the methods that have both. The methods disagree on it if two put it in opposite orders, each by more than any stated margin, and it's otherwise too close to tell if one is within that margin. Signs are counted likewise. A percentage is null where the mean size is within the margin. Agreement between methods doesn't show that they're right.", "quantities": [{"quantity": "the barrier from the lowest earlier minimum on the surface to the saddle, in eV", "methods_and_checks": ["Plane-wave PAW DFT on slabs in the DFT code, with no zero-point terms. A learned potential proposed the structures, r²SCAN+rVV10 converged them, and any other method is a single point on those. This sort of step missed our check against measurements. Against 3 measured activation energies of hydrides' and HCl's sticking on Si(001) and Ge(001), with zero-point terms added and the lowest of our mechanisms for each, r²SCAN+rVV10 was off by 0.33 eV on average (98% of their mean size), and too low in each. On the same structures the error was 0.26 eV (77%) in HSE06-D3(BJ), 0.21 eV (62%) in rev-vdW-DF2, 0.19 eV (57%) in RPBE. An apparent activation energy of sticking is only a rough measure of the saddle's energy from the gas. RPBE has no dispersion term, so can put a state that dispersion binds, as it does a large adsorbed molecule, far too high. The methods' agreement is therefore also counted without it."], "members": [{"member": "at neighbouring atoms of two dimers in one row (bare Si and bare Si)", "note": "Its own record lists a doubt.", "r²SCAN+rVV10": 0.11, "HSE06-D3(BJ)": 0.14, "rev-vdW-DF2": 0.09, "RPBE": 0.06}, {"member": "at the two atoms of one dimer (bare Si and bare Si)", "note": "Its own record lists a doubt.", "r²SCAN+rVV10": 0.05, "HSE06-D3(BJ)": 0.1, "rev-vdW-DF2": 0.1, "RPBE": 0.03}], "agreement": {"margin": 0.03, "all methods but RPBE": {"on_each_member's_sign": {"agree": 2, "disagree": 0}, "on_each_pair's_order": {"agree": 0, "disagree": 0, "too_close_to_tell": 1}}, "all methods": {"on_each_member's_sign": {"agree": 1, "disagree": 0, "too_close_to_tell": 1}, "on_each_pair's_order": {"agree": 0, "disagree": 0, "too_close_to_tell": 1}}, "HSE06-D3(BJ) against r²SCAN+rVV10": {"on_each_member's_sign": {"agree": 2, "disagree": 0}, "on_each_pair's_order": {"agree": 1, "disagree": 0}, "mean_difference": 0.04, "mean_absolute_difference_as_percent_of_the_mean_size": 50.0, "mean_absolute_difference_in_changes_between_members_as_percent_of_their_mean_size": 33.3}, "rev-vdW-DF2 against r²SCAN+rVV10": {"on_each_member's_sign": {"agree": 2, "disagree": 0}, "on_each_pair's_order": {"agree": 0, "disagree": 0, "too_close_to_tell": 1}, "mean_difference": 0.015, "mean_absolute_difference_as_percent_of_the_mean_size": 43.8, "mean_absolute_difference_in_changes_between_members_as_percent_of_their_mean_size": 116.7}, "RPBE against r²SCAN+rVV10": {"on_each_member's_sign": {"agree": 1, "disagree": 0, "too_close_to_tell": 1}, "on_each_pair's_order": {"agree": 0, "disagree": 0, "too_close_to_tell": 1}, "mean_difference": -0.035, "mean_absolute_difference_as_percent_of_the_mean_size": 43.8, "mean_absolute_difference_in_changes_between_members_as_percent_of_their_mean_size": 50.0}}}, {"quantity": "the largest rise on the whole way from the reactants to the products, any desorption included, in eV", "methods_and_checks": ["Plane-wave PAW DFT on slabs in the DFT code, with no zero-point terms. A learned potential proposed the structures, r²SCAN+rVV10 converged them, and any other method is a single point on those. This sort of step missed our check against measurements. Against 3 measured activation energies of hydrides' and HCl's sticking on Si(001) and Ge(001), with zero-point terms added and the lowest of our mechanisms for each, r²SCAN+rVV10 was off by 0.33 eV on average (98% of their mean size), and too low in each. On the same structures the error was 0.26 eV (77%) in HSE06-D3(BJ), 0.21 eV (62%) in rev-vdW-DF2, 0.19 eV (57%) in RPBE. An apparent activation energy of sticking is only a rough measure of the saddle's energy from the gas. RPBE has no dispersion term, so can put a state that dispersion binds, as it does a large adsorbed molecule, far too high. The methods' agreement is therefore also counted without it."], "members": [{"member": "at neighbouring atoms of two dimers in one row (bare Si and bare Si)", "note": "Its own record lists a doubt.", "r²SCAN+rVV10": 0.11, "HSE06-D3(BJ)": 0.14, "rev-vdW-DF2": 0.09, "RPBE": 0.06}, {"member": "at the two atoms of one dimer (bare Si and bare Si)", "note": "Its own record lists a doubt.", "r²SCAN+rVV10": 0.05, "HSE06-D3(BJ)": 0.1, "rev-vdW-DF2": 0.1, "RPBE": 0.03}], "agreement": {"margin": 0.03, "all methods but RPBE": {"on_each_member's_sign": {"agree": 2, "disagree": 0}, "on_each_pair's_order": {"agree": 0, "disagree": 0, "too_close_to_tell": 1}}, "all methods": {"on_each_member's_sign": {"agree": 1, "disagree": 0, "too_close_to_tell": 1}, "on_each_pair's_order": {"agree": 0, "disagree": 0, "too_close_to_tell": 1}}, "HSE06-D3(BJ) against r²SCAN+rVV10": {"on_each_member's_sign": {"agree": 2, "disagree": 0}, "on_each_pair's_order": {"agree": 1, "disagree": 0}, "mean_difference": 0.04, "mean_absolute_difference_as_percent_of_the_mean_size": 50.0, "mean_absolute_difference_in_changes_between_members_as_percent_of_their_mean_size": 33.3}, "rev-vdW-DF2 against r²SCAN+rVV10": {"on_each_member's_sign": {"agree": 2, "disagree": 0}, "on_each_pair's_order": {"agree": 0, "disagree": 0, "too_close_to_tell": 1}, "mean_difference": 0.015, "mean_absolute_difference_as_percent_of_the_mean_size": 43.8, "mean_absolute_difference_in_changes_between_members_as_percent_of_their_mean_size": 116.7}, "RPBE against r²SCAN+rVV10": {"on_each_member's_sign": {"agree": 1, "disagree": 0, "too_close_to_tell": 1}, "on_each_pair's_order": {"agree": 0, "disagree": 0, "too_close_to_tell": 1}, "mean_difference": -0.035, "mean_absolute_difference_as_percent_of_the_mean_size": 43.8, "mean_absolute_difference_in_changes_between_members_as_percent_of_their_mean_size": 50.0}}}, {"quantity": "the saddle's energy from the gas, in eV", "methods_and_checks": ["Plane-wave PAW DFT on slabs in the DFT code, with no zero-point terms. A learned potential proposed the structures, r²SCAN+rVV10 converged them, and any other method is a single point on those. This sort of step missed our check against measurements. Against 3 measured activation energies of hydrides' and HCl's sticking on Si(001) and Ge(001), with zero-point terms added and the lowest of our mechanisms for each, r²SCAN+rVV10 was off by 0.33 eV on average (98% of their mean size), and too low in each. On the same structures the error was 0.26 eV (77%) in HSE06-D3(BJ), 0.21 eV (62%) in rev-vdW-DF2, 0.19 eV (57%) in RPBE. An apparent activation energy of sticking is only a rough measure of the saddle's energy from the gas. RPBE has no dispersion term, so can put a state that dispersion binds, as it does a large adsorbed molecule, far too high. The methods' agreement is therefore also counted without it."], "members": [{"member": "at neighbouring atoms of two dimers in one row (bare Si and bare Si)", "note": "Its own record lists a doubt.", "r²SCAN+rVV10": -0.59, "HSE06-D3(BJ)": -0.68, "rev-vdW-DF2": -0.52, "RPBE": -0.06}, {"member": "at the two atoms of one dimer (bare Si and bare Si)", "note": "Its own record lists a doubt.", "r²SCAN+rVV10": -0.69, "HSE06-D3(BJ)": -0.79, "rev-vdW-DF2": -0.57, "RPBE": -0.18}], "agreement": {"margin": 0.03, "all methods but RPBE": {"on_each_member's_sign": {"agree": 2, "disagree": 0}, "on_each_pair's_order": {"agree": 1, "disagree": 0}}, "all methods": {"on_each_member's_sign": {"agree": 2, "disagree": 0}, "on_each_pair's_order": {"agree": 1, "disagree": 0}}, "HSE06-D3(BJ) against r²SCAN+rVV10": {"on_each_member's_sign": {"agree": 2, "disagree": 0}, "on_each_pair's_order": {"agree": 1, "disagree": 0}, "mean_difference": -0.095, "mean_absolute_difference_as_percent_of_the_mean_size": 14.8, "mean_absolute_difference_in_changes_between_members_as_percent_of_their_mean_size": 10.0}, "rev-vdW-DF2 against r²SCAN+rVV10": {"on_each_member's_sign": {"agree": 2, "disagree": 0}, "on_each_pair's_order": {"agree": 1, "disagree": 0}, "mean_difference": 0.095, "mean_absolute_difference_as_percent_of_the_mean_size": 14.8, "mean_absolute_difference_in_changes_between_members_as_percent_of_their_mean_size": 50.0}, "RPBE against r²SCAN+rVV10": {"on_each_member's_sign": {"agree": 2, "disagree": 0}, "on_each_pair's_order": {"agree": 1, "disagree": 0}, "mean_difference": 0.52, "mean_absolute_difference_as_percent_of_the_mean_size": 81.3, "mean_absolute_difference_in_changes_between_members_as_percent_of_their_mean_size": 20.0}}}, {"quantity": "the adsorption energy, in eV", "methods_and_checks": ["Plane-wave PAW DFT on slabs in the DFT code, with no zero-point terms. A learned potential proposed the structures, r²SCAN+rVV10 converged them, and any other method is a single point on those. This sort of step missed our check against measurements. Against 3 measured activation energies of hydrides' and HCl's sticking on Si(001) and Ge(001), with zero-point terms added and the lowest of our mechanisms for each, r²SCAN+rVV10 was off by 0.33 eV on average (98% of their mean size), and too low in each. On the same structures the error was 0.26 eV (77%) in HSE06-D3(BJ), 0.21 eV (62%) in rev-vdW-DF2, 0.19 eV (57%) in RPBE. An apparent activation energy of sticking is only a rough measure of the saddle's energy from the gas. RPBE has no dispersion term, so can put a state that dispersion binds, as it does a large adsorbed molecule, far too high. The methods' agreement is therefore also counted without it."], "members": [{"member": "at neighbouring atoms of two dimers in one row (bare Si and bare Si)", "note": "Its own record lists a doubt.", "r²SCAN+rVV10": -0.7, "HSE06-D3(BJ)": -0.82, "rev-vdW-DF2": -0.62, "RPBE": -0.12}, {"member": "at the two atoms of one dimer (bare Si and bare Si)", "note": "Its own record lists a doubt.", "r²SCAN+rVV10": -0.74, "HSE06-D3(BJ)": -0.89, "rev-vdW-DF2": -0.67, "RPBE": -0.08}], "agreement": {"margin": 0.03, "all methods but RPBE": {"on_each_member's_sign": {"agree": 2, "disagree": 0}, "on_each_pair's_order": {"agree": 1, "disagree": 0}}, "all methods": {"on_each_member's_sign": {"agree": 2, "disagree": 0}, "on_each_pair's_order": {"agree": 0, "disagree": 1}}, "HSE06-D3(BJ) against r²SCAN+rVV10": {"on_each_member's_sign": {"agree": 2, "disagree": 0}, "on_each_pair's_order": {"agree": 1, "disagree": 0}, "mean_difference": -0.135, "mean_absolute_difference_as_percent_of_the_mean_size": 18.8, "mean_absolute_difference_in_changes_between_members_as_percent_of_their_mean_size": 75.0}, "rev-vdW-DF2 against r²SCAN+rVV10": {"on_each_member's_sign": {"agree": 2, "disagree": 0}, "on_each_pair's_order": {"agree": 1, "disagree": 0}, "mean_difference": 0.075, "mean_absolute_difference_as_percent_of_the_mean_size": 10.4, "mean_absolute_difference_in_changes_between_members_as_percent_of_their_mean_size": 25.0}, "RPBE against r²SCAN+rVV10": {"on_each_member's_sign": {"agree": 2, "disagree": 0}, "on_each_pair's_order": {"agree": 0, "disagree": 1}, "mean_difference": 0.62, "mean_absolute_difference_as_percent_of_the_mean_size": 86.1, "mean_absolute_difference_in_changes_between_members_as_percent_of_their_mean_size": 200.0}}}, {"quantity": "the reaction energy, in eV", "methods_and_checks": ["Plane-wave PAW DFT on slabs in the DFT code, with no zero-point terms. A learned potential proposed the structures, r²SCAN+rVV10 converged them, and any other method is a single point on those. This sort of step missed our check against measurements. Against 3 measured activation energies of hydrides' and HCl's sticking on Si(001) and Ge(001), with zero-point terms added and the lowest of our mechanisms for each, r²SCAN+rVV10 was off by 0.33 eV on average (98% of their mean size), and too low in each. On the same structures the error was 0.26 eV (77%) in HSE06-D3(BJ), 0.21 eV (62%) in rev-vdW-DF2, 0.19 eV (57%) in RPBE. An apparent activation energy of sticking is only a rough measure of the saddle's energy from the gas. RPBE has no dispersion term, so can put a state that dispersion binds, as it does a large adsorbed molecule, far too high. The methods' agreement is therefore also counted without it."], "members": [{"member": "at neighbouring atoms of two dimers in one row (bare Si and bare Si)", "note": "Its own record lists a doubt.", "r²SCAN+rVV10": -2.47, "HSE06-D3(BJ)": -2.5, "rev-vdW-DF2": -2.05, "RPBE": -1.63}, {"member": "at the two atoms of one dimer (bare Si and bare Si)", "note": "Its own record lists a doubt.", "r²SCAN+rVV10": -2.6, "HSE06-D3(BJ)": -2.69, "rev-vdW-DF2": -2.36, "RPBE": -1.92}], "agreement": {"margin": 0.03, "all methods but RPBE": {"on_each_member's_sign": {"agree": 2, "disagree": 0}, "on_each_pair's_order": {"agree": 1, "disagree": 0}}, "all methods": {"on_each_member's_sign": {"agree": 2, "disagree": 0}, "on_each_pair's_order": {"agree": 1, "disagree": 0}}, "HSE06-D3(BJ) against r²SCAN+rVV10": {"on_each_member's_sign": {"agree": 2, "disagree": 0}, "on_each_pair's_order": {"agree": 1, "disagree": 0}, "mean_difference": -0.06, "mean_absolute_difference_as_percent_of_the_mean_size": 2.4, "mean_absolute_difference_in_changes_between_members_as_percent_of_their_mean_size": 46.2}, "rev-vdW-DF2 against r²SCAN+rVV10": {"on_each_member's_sign": {"agree": 2, "disagree": 0}, "on_each_pair's_order": {"agree": 1, "disagree": 0}, "mean_difference": 0.33, "mean_absolute_difference_as_percent_of_the_mean_size": 13.0, "mean_absolute_difference_in_changes_between_members_as_percent_of_their_mean_size": 138.5}, "RPBE against r²SCAN+rVV10": {"on_each_member's_sign": {"agree": 2, "disagree": 0}, "on_each_pair's_order": {"agree": 1, "disagree": 0}, "mean_difference": 0.76, "mean_absolute_difference_as_percent_of_the_mean_size": 30.0, "mean_absolute_difference_in_changes_between_members_as_percent_of_their_mean_size": 123.1}}}]}